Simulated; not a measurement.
{"formula": "Pd2ZrGa", "space_group": "Fm-3m", "property": "vacancy", "of": {"defect": "Pd vacancy", "charge": 0}, "method": {"name": "r²SCAN supercell, relaxed in a fixed cell", "program": "dft", "known_error": "In 25 pure metals the vacancy's energy was 0.3 eV from the measured one on average and up to 1.1 eV off; no alloy or metallic compound was checked, and of magnetic compounds only two oxides, whose O vacancies were 0.3 and 0.9 eV too high."}, "notes": ["It is in a supercell of 64 atoms that repeats every 11.1 Å.", "In the compound the chemical potential of Pd is at most its element's, and wherever it is lower, the vacancy costs less by as much."], "caution": "Some of these results are doubtful; see the notes after them.", "values": {"formation_energy_with_its_atom_put_in_its_element_eV": 0.97, "the_same_with_no_atom_moved_eV": 1.34, "element_as": "fcc Pd (space group Fm-3m, ferromagnetic in r²SCAN, unlike the real metal; the moments lower that metal by about 10 meV per Pd atom)", "change_of_net_moment_muB": 0.0}, "structure": {"cell": {"a": 6.411}, "sites": [["Pd", "8c", 0.25, 0.25, 0.25], ["Zr", "4a", 0, 0, 0], ["Ga", "4b", 0.5, 0.5, 0.5]], "relaxed_in": "r²SCAN", "starting_structure": "a calculated one from the Materials Cloud three-dimensional crystals database, as copied in the data set Massive Atomic Diversity"}, "ground_state": {"method": "r²SCAN", "program": "dft", "energy_above_hull_meV_per_atom": 52, "magnetic_order": "none"}, "notes_on_the_results": {"notes": ["Another defect let the crystal relax to a form that is 8 meV per atom lower, so the crystal may be unstable, though in a metal so small a gain may come from the sampling of k-points.", "Relaxing moves the nearest atoms: 4 Zr by 0.22 Å inwards; 4 Ga by 0.08 Å outwards; 6 Pd by 0.01 Å outwards.", "A learned potential (PET-OMat) finds the crystal itself ready to distort, which may be its own error, so DFT started from the undistorted crystal. Other minima weren't looked for, and one may be lower.", "The remaining notes are on the crystal's structure and ground state.", "Another structure of this formula, one from Alexandria in space group P6_3/mmc, lies 37 meV per atom below the crystal."]}, "run_times": {"this_property": ["The learned potential PET-OMat, relaxations of a supercell with a vacancy (63 atoms, 1 defect position): 49 s on 16 vCPUs (AMD EPYC).", "r²SCAN relaxation in a fixed cell, 2 runs (3×3×3 k-mesh): 30 s (63 atoms, 5 steps) and 37 s (64 atoms, 4 steps) on 16 vCPUs (AMD EPYC).", "r²SCAN single point, 4 runs (63 atoms): from 18 s (3×3×3 k-mesh) to 81 s (6×6×6 k-mesh) on 16 vCPUs (AMD EPYC), summing to 2.9 min.", "r²SCAN single point, 2 runs (4 atoms): 5 s (432 k-points) and 7 s (3,456 k-points) on 4 vCPUs (AMD EPYC).", "Together these used 78 vCPU-minutes.", "Its runs, timed or not, include those on the perfect crystal, but not any shared ones behind its element's energy."]}}